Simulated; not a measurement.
{"formula": "C16H20CuN4O6", "space_group": "P-1", "property": "relaxed structure and formation energy", "method": {"name": "r²SCAN+rVV10", "program": "dft", "known_error": "On molecular and organic crystals with hydrogen in our tests, none with a Hubbard U, it put 14 formation energies 0.1 eV per atom below their measured enthalpies, and made volumes 5% too small, on average. Its competing phases and elements may have used one too. Put on one zero, their energies agreed within 0.13 meV per atom in nine of ten, but about one magnetic run in fifty ended in another state."}, "notes": ["The hull is built from a list of measured and predicted phases of these elements, in the same method. Most of those were relaxed by a learned potential and then loosely by DFT, which in a few left the potential's cell as it was.", "In our tests the cohesive energies of 22 transition metals missed by 0.4 eV per atom on average, and a compound carries its elements' errors in proportion.", "The formation energy leaves out zero-point energy, which matters with so much hydrogen.", "An organic compound can lie far above the hull and still keep, since its bonds change only over high barriers.", "The groups are judged by their atoms' distances, and leave out bonds to metals.", "A label such as N1 counts that element's sites, in the structure's order.", "The formation energy is relative to N₂ molecules, H₂ molecules, fcc Cu, graphite and O₂ molecules.", "Our list of phases has no other structure of this formula, so none was compared.", "r²SCAN binds monovalent Cu in oxides too weakly against divalent Cu and the metal, by about 0.1 eV for each Cu atom in our test against measurement. So it makes Cu₂O unstable against CuO and Cu, though the real one is stable.", "Without a U, the gap in r²SCAN+rVV10 of a compound with moments on an open d shell can be several times too narrow.", "r²SCAN+rVV10 can choose the wrong magnetic order, or give one to a crystal that really has none."], "caution": "Some of these results are doubtful; see the notes after them.", "values": {"formation_energy_eV_per_atom": -0.328, "energy_above_hull_meV_per_atom": 182, "cohesive_energy_eV_per_atom": 4.81, "band_gap_eV": 1.88, "gap_is_direct": false, "least_direct_gap_eV": 2.05, "density_g_per_cm3": 1.7, "volume_Å3_per_atom": 8.89, "magnetic_order": "ferromagnetic", "kind_of_order_is_decided_in_this_method": false, "net_moment_μB_per_formula_unit": 1.0, "covalent_groups_of_non_metals_per_formula_unit": {"C12H10N4": 1, "C2H3O2": 2, "H2O": 2}, "dimensions_of_bonding": 1, "is_polar": false, "nearest_neighbours_Å": {"H–O": 0.97, "H–C": 1.07, "C–O": 1.25, "N–C": 1.32, "C–C": 1.36, "Cu–O": 1.94}, "neighbours": {"N1": "2 C at 1.32 and 1.38 Å (107° apart) and 1 Cu at 1.97 Å", "N2": "3 C (1 at 1.36, 1 at 1.38 and 1 at 1.42 Å)", "H1, H2, H3, H4, H5, H8, H9 and H10": "1 C at 1.07 to 1.09 Å", "H6": "1 O at 0.99 Å, facing 1 O at 1.71 Å (O–H···O 177°)", "H7": "1 O at 0.97 Å, facing 1 O at 2.32 Å (O–H···O 120°)", "Cu": "2 O at 1.94 Å and 2 N at 1.97 Å [CuO₂N₂ square]", "C1": "2 O at 1.25 and 1.28 Å (125° apart) and 1 C at 1.51 Å", "C2 and C3": "1 H at 1.08 Å and 2 C at 1.39 Å (C–C–C 120°)", "C4": "3 H at 1.09 Å and 1 C at 1.51 Å", "C5": "2 C at 1.39 Å and 1 N at 1.42 Å", "C6 and C8": "1 H at 1.07 to 1.08 Å, 1 C at 1.36 Å and 1 N at 1.38 Å (C–C–N 106 to 109°)", "C7": "1 H at 1.08 Å and 2 N at 1.32 and 1.36 Å (N–C–N 110°)", "O1": "1 C at 1.28 Å and 1 Cu at 1.94 Å (C–O–Cu 121°)", "O2": "1 C at 1.25 Å", "O3": "2 H at 0.97 and 0.99 Å (106° apart)"}, "lowest_mixture_of_other_formulas": [{"formula": "(NH4)2CO3·H2O", "space_group": "Pnma", "share_of_atoms": 0.362, "formation_energy_eV_per_atom": -0.855, "structure_is_from": "OQMD"}, {"formula": "C", "share_of_atoms": 0.319}, {"formula": "NH3·H2O", "space_group": "Pbca", "share_of_atoms": 0.298, "formation_energy_eV_per_atom": -0.675}, {"formula": "Cu", "share_of_atoms": 0.021}], "energy_above_that_mixture_meV_per_atom": 182}, "measured": ["Measured at an unlisted temperature: a = 4.707 Å, b = 9.444 Å, c = 10.901 Å, α = 72.57°, β = 82.96° and γ = 76.77° (Deng et al., Acta Crystallographica E, 2009; COD 2223946). The relaxed volume is 7.0% smaller. In the measured cell, the relaxed fractional coordinates put the farthest atom 0.36 Å from its measured place.", "Measured: volume 9.56 Å³/atom (293 K, diffraction)."], "structure": {"cell": {"a": 4.156, "b": 9.444, "c": 11.215, "alpha": 75.07, "beta": 85.74, "gamma": 79.32}, "sites": [["N", "2i", 0.2695, 0.9249, 0.87], ["N", "2i", 0.4025, 0.087, 0.2915], ["H", "2i", 0.0898, 0.4841, 0.1289], ["H", "2i", 0.1431, 0.2522, 0.4478], ["H", "2i", 0.1964, 0.8251, 0.3697], ["H", "2i", 0.1379, 0.71, 0.899], ["H", "2i", 0.2014, 0.4896, 0.753], ["H", "2i", 0.2431, 0.5739, 0.3382], ["H", "2i", 0.2596, 0.5168, 0.4816], ["H", "2i", 0.3234, 0.4338, 0.9102], ["H", "2i", 0.4547, 0.3062, 0.304], ["H", "2i", 0.4814, 0.8947, 0.2163], ["Cu", "1a", 0, 0, 0], ["C", "2i", 0.0356, 0.2914, 0.8598], ["C", "2i", 0.0821, 0.1415, 0.4697], ["C", "2i", 0.114, 0.902, 0.4267], ["C", "2i", 0.1278, 0.4418, 0.8481], ["C", "2i", 0.1968, 0.0435, 0.3961], ["C", "2i", 0.2816, 0.7887, 0.8454], ["C", "2i", 0.4635, 0.9972, 0.787], ["C", "2i", 0.4829, 0.7796, 0.7453], ["O", "2i", 0.1598, 0.1876, 0.9499], ["O", "2i", 0.1571, 0.7237, 0.2146], ["O", "2i", 0.294, 0.4836, 0.4064]], "relaxed_in": "r²SCAN+rVV10", "before_relaxation": {"source": "a measured one from the Crystallography Open Database", "space_group": "P-1", "cell": {"a": 4.707, "b": 9.444, "c": 10.901, "alpha": 72.57, "beta": 82.96, "gamma": 76.77}, "sites": [["N", "2i", 0.2732, 0.9244, 0.869], ["N", "2i", 0.4043, 0.0866, 0.2941], ["H", "2i", 0.0335, 0.4846, 0.1519], ["H", "2i", 0.1621, 0.2225, 0.4666], ["H", "2i", 0.1683, 0.8495, 0.364], ["H", "2i", 0.1751, 0.7203, 0.8779], ["H", "2i", 0.2005, 0.4693, 0.7441], ["H", "2i", 0.2337, 0.5638, 0.3652], ["H", "2i", 0.2709, 0.5285, 0.499], ["H", "2i", 0.2815, 0.4269, 0.8878], ["H", "2i", 0.4699, 0.2928, 0.3017], ["H", "2i", 0.4994, 0.9136, 0.2116], ["Cu", "1a", 0, 0, 0], ["C", "2i", 0.0305, 0.2909, 0.8595], ["C", "2i", 0.0971, 0.1328, 0.48], ["C", "2i", 0.1006, 0.9103, 0.4189], ["C", "2i", 0.1287, 0.4391, 0.8324], ["C", "2i", 0.1986, 0.0423, 0.3984], ["C", "2i", 0.2859, 0.793, 0.8369], ["C", "2i", 0.4627, 0.9939, 0.7886], ["C", "2i", 0.4812, 0.7849, 0.7378], ["O", "2i", 0.1493, 0.1846, 0.9524], ["O", "2i", 0.1552, 0.7222, 0.2045], ["O", "2i", 0.274, 0.49, 0.4321]]}}, "notes_on_the_results": {"notes": ["DFT reaches this structure both by itself and after a learned potential has taken the relaxation's first steps. No distortion of lower symmetry was looked for, except any that an order of spins or orbitals brings, so the crystal may be unstable against one.", "Another state ties with parallel spins, which are shown by convention.", "The lowest orders that were compared lie within 1 meV per magnetic atom of each other, so in this method the crystal would order only below about 10 K, if at all, unless other pairs of spins couple more strongly.", "Its volume ends 7% smaller and its cell's a ends 12% shorter than in the measured structure from which it began. The calculation leaves out thermal and zero-point expansion.", "The strongest bonds, judged by their lengths, form chains and separate H₂O groups, and the shortest contact between those is H–O at 1.71 Å. Between atoms other than H it is O–O at 2.70 Å.", "The magnetic order is undecided, since the lowest states are too close to rank with confidence.", "The band gap runs from the top of the valence bands at the zone-boundary point k = (0.5, 0, 0) in the majority spin to the bottom of the conduction bands at the zone-boundary point k = (0, 0.5, 0.5) in the other. The least direct gap within one spin lies at the zone-boundary point k = (0.5, 0.5, 0). Here k is in the reciprocal axes of the conventional cell."]}, "run_times": {"relaxation_and_ground_state": ["The learned potential PET-MAD, first guess at the structure, which DFT may not use (47 atoms): 24 s on 4 vCPUs (Intel Xeon).", "r²SCAN+rVV10 single point, 21 runs: from 9 s (47 atoms, 24 k-points, light settings) to 49 s (94 atoms, 48 k-points, spin-polarised, light settings) on 16 vCPUs (AMD EPYC), summing to 7.0 min.", "r²SCAN+rVV10 relaxation, 10 runs (spin-polarised): from 16 s (47 atoms, 24 k-points, 2 steps) to 1.7 min (94 atoms, 18 k-points, 17 steps) on 16 vCPUs (AMD EPYC), summing to 8.1 min.", "r²SCAN+rVV10 single point with band energies, 2 runs (47 atoms, 120 k-points, spin-polarised): 47 s (bands at 36 k-points) and 60 s (bands at 107 k-points) on 16 vCPUs (AMD EPYC).", "Together these used 4.5 vCPU-hours."]}}